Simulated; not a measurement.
{"formula": "CoF2", "space_group": "P4_2/mnm", "property": "the elastic constants, and the bulk, shear and Young's moduli", "method": {"name": "small strains, starting from the crystal as relaxed in PBE+U (U = 3.32 eV on Co)", "program": "our DFT code", "run_in": "PBE+U", "as_run": ["Our DFT code strained the relaxed crystal, in PBE+U."], "in_general": "The cell is strained slightly along each independent direction, its atoms are relaxed, and the elastic constants are read from the stresses, in the ground state's own method and magnetic order. The moduli are Hill's means for a dense polycrystal at 0 K. They say how a perfect crystal gives at first, and nothing of when it yields or breaks. Our DFT code, VASP or ABINIT gives the forces and stresses, and our own scripts fit the constants to them. Outside our DFT code they also relax the atoms, and they correct VASP's stress for its cutoff."}, "notes": ["Our DFT code strained the relaxed crystal, in PBE+U."], "caution": "Some of these results are doubtful; see the notes after them.", "values": {"bulk_modulus_in_GPa": 97, "shear_modulus_in_GPa": 29, "Young's_modulus_in_GPa": 79}, "structure": {"cell": {"a": 4.779, "c": 3.223}, "sites": [["Co", "2a", 0, 0, 0], ["F", "4f", 0.3043, 0.3043, 0]], "relaxed_in": "PBE+U (U = 3.32 eV on Co)", "starting_structure": "a measured one from the Crystallography Open Database"}, "notes_on_the_results": {"notes": ["Elastic constants in GPa (atoms relaxed under strains of about 1%, x along a and y in the plane of a and b): C₁₁ = 106, C₁₂ = 93.9, C₁₃ = 77.6, C₃₃ = 182, C₄₄ = 35.0, C₆₆ = 77.2.", "A polycrystal, by Hill's mean: bulk modulus 97.5 GPa, shear modulus 29.0 GPa, Young's modulus 79.2 GPa, Poisson's ratio 0.36. The crystal is so anisotropic that the mean is only a rough guide, since Reuss's and Voigt's bounds put the shear modulus between 18.9 and 39.1 GPa."]}, "run_times": {"this_calculation": ["Our DFT code, PBE+U relaxation in a fixed cell for the elastic constants, 2 runs (6 atoms, 216 k-points, spin-polarised, 3 steps): 30 to 38 s each on 16 vCPUs (Intel Xeon).", "Our DFT code, PBE+U relaxation in a fixed cell for the elastic constants, 3 runs (6 atoms, 216 k-points, spin-polarised): from 5 s (1 step) to 12 s (3 steps) on 4 vCPUs (AMD EPYC), summing to 29 s.", "Together these used 20 vCPU-minutes."]}}